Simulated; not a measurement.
{"formula": "Cs3AgS2", "space_group": "R-3c", "property": "spin–orbit splittings at the band edges", "method": {"name": "r²SCAN with spin–orbit coupling", "program": "dft", "known_error": "In our tests on 11 semiconductors with no atom heavier than tellurium, r²SCAN's split-off energies were typically 5% under the measured ones (in Carrier and Wei, arXiv:cond-mat/0403409), while its gaps are usually too narrow, and its spin splittings have had only one test against measurement (Sakano et al., arXiv:1205.3005)."}, "notes": ["The bands, and so the gap, were made self-consistent with spin–orbit coupling, with no atom moved.", "The crystal has an inversion, which with time reversal keeps every level twofold, so no band's spins are split.", "The remaining notes are on the crystal's structure and ground state.", "r²SCAN+rVV10 puts Cu's and Ag's filled d levels too high, so such a compound's gap is typically 0.6 to 1.1 eV too narrow, and can close."], "values": {"r²SCAN_gap_without_the_coupling_eV": 2.55, "r²SCAN_gap_with_the_coupling_eV": 2.53, "valence_top_at": "Γ", "conduction_bottom_at": "Γ", "valence_spin_splitting_meV": 0, "valence_spin_splitting_coefficient_α_eV_Å": 0, "conduction_spin_splitting_meV": 0, "conduction_spin_splitting_coefficient_α_eV_Å": 0}, "structure": {"cell": {"a": 9.363, "c": 18.76}, "sites": [["Cs", "18e", 0.2769, 0, 0.25], ["Ag", "6b", 0, 0, 0], ["S", "12c", 0, 0, 0.1246]], "relaxed_in": "r²SCAN+rVV10", "starting_structure": "a calculated one, made by putting other elements into a structure from the Materials Project or the Crystallography Open Database and relaxing it with the learned potential PET-OMat"}, "ground_state": {"method": "r²SCAN+rVV10", "program": "dft", "energy_above_hull_meV_per_atom": 0, "magnetic_order": "none"}, "notes_on_the_results": {"notes": ["Without the coupling, neither edge is a threefold level that lies clear of the other bands, so no split-off energy is given."]}, "run_times": {"this_property": ["r²SCAN single point, 2 runs (12 atoms): 5 s (3×3×3 k-mesh) and 17 s (80 k-points) on 4 vCPUs.", "r²SCAN single point with band energies, 2 runs (12 atoms, 3×3×3 k-mesh): 11 s (bands at 3 k-points) and 33 s (bands at 35 k-points) on 4 vCPUs (Intel Xeon).", "r²SCAN+SOC single point with band energies (12 atoms, 3×3×3 k-mesh, with a search for the band edges over many further k-points): 18 s on 16 vCPUs (Intel Xeon).", "Together these used 9.2 vCPU-minutes."]}}